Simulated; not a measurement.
{"formula": "AgGa0.733Rh0.267O2", "space_group": "R-3m", "property": "random alloy", "of": {"alloy": "AgGa1-xRhxO2", "x": 0.267}, "method": {"name": "r²SCAN on a special quasirandom cell of 120 atoms, at 0 K and without the entropy of mixing; the gap is HSE06's without spin–orbit coupling, self-consistent on one k-point, plus what a dense mesh adds in the end members, and with degenerate band edges averaged", "program": "The DFT code, and icet 4.0 for the arrangement", "known_error": "In our tests on 13 compounds of Ru, Rh or Os without moments, to which it gave under 2.3 eV, HSE06's gap was always wider than the measured one, by 0.35 eV on average; in 15 alloys, mostly of tetrahedral semiconductors, its bowing was 0.2 eV off on average."}, "notes": ["The distances are means over each shared site's 6 nearest atoms.", "The formation energy is relative to fcc Ag, α-Ga, fcc Rh and O₂ molecules.", "Coordinates of k are in the reciprocal axes of the conventional cell."], "structure": {"cell": {"a": 3.009, "c": 18.631}, "sites": [["Ag", "3a", 0, 0, 0], [{"Ga": 0.733, "Rh": 0.267}, "3b", 0, 0, 0.5], ["O", "6c", 0, 0, 0.1128]], "relaxed_in": "r²SCAN", "starting_structure": "one between the relaxed AgGaO2 and AgRhO2, both begun in the structure of AgGaO2, which is a calculated one from the Open Quantum Materials Database"}, "values": {"band_gap_eV": 2.0, "band_gap_with_spin_orbit_eV": 1.99, "gap_type": "indirect", "valence_top_at": "zone-boundary point k = (0, 0.5, 1)", "conduction_bottom_at": "Γ", "bowing_at_this_x_eV": 1.59, "end_members_gaps_in_this_structure_eV": {"AgGaO2": 2.02, "AgRhO2": 2.11}, "mixing_energy_meV_per_atom": -8.0, "interaction_parameter_eV_per_shared_site": -0.164, "formation_energy_eV_per_atom": -1.243, "density_g_per_cm3": 7.45, "volume_Å3_per_atom": 12.17, "volume_above_vegards_law_percent": 0.0, "mean_nearest_neighbour_distances_Å": {"Ga–O": 2.0, "Rh–O": 2.04}}, "ground_state": {"method": "r²SCAN", "program": "dft", "energy_above_hull_meV_per_atom": 0}, "notes_on_the_results": {"notes": ["The bowing is of the gap from zone-boundary point k = (0, 0.5, 1) to Γ, which is 2.02 eV in AgGaO2 and 3.10 in AgRhO2.", "The structure is the supercell's average, in AgGaO2's symmetry, and the atoms lie up to 0.07 Å from its sites. A learned potential took the relaxation's first steps, and DFT finished it."]}, "run_times": {"this_property": ["r²SCAN single point, 6 runs: from 3 s (4 atoms, 200 k-points, light settings) to 6 s (4 atoms, 240 k-points) on 4 vCPUs, summing to 28 s.", "r²SCAN relaxation (4 atoms, 256 k-points, 6 steps): 5 s on 4 vCPUs (Intel Xeon 6975P-C).", "r²SCAN single point with band energies, 2 runs (4 atoms, 256 k-points): 6 s (bands at 150 k-points) and 6 s (bands at 21 k-points) on 4 vCPUs (AMD EPYC).", "The learned potential PET-MAD, first guess at the structure, which DFT may not use (4 atoms): 14 s on 4 vCPUs (AMD EPYC).", "r²SCAN single point, 6 runs: from 4 s (4 atoms, 200 k-points, light settings) to 7 s (8 atoms, 100 k-points, spin-polarised, light settings) on 4 vCPUs (AMD EPYC), summing to 33 s.", "r²SCAN relaxation (4 atoms, 256 k-points, 4 steps): 6 s on 4 vCPUs (AMD EPYC).", "r²SCAN relaxation (120 atoms, 2×2×2 k-mesh, 5 steps): 87 s on 16 vCPUs (AMD EPYC).", "r²SCAN single point with band energies, 4 runs (4 atoms): from 4 s (30 k-points, bands at 5 k-points) to 8 s (400 k-points, bands at 269 k-points) on 4 vCPUs (AMD EPYC), summing to 21 s.", "r²SCAN single point with band energies (120 atoms, 1 k-point, bands at 10 k-points): 67 s on 16 vCPUs (AMD EPYC).", "The learned potential PET-MAD, relaxations of the shaken end members, with the choice of their supercell (120 atoms): 86 s on 4 vCPUs (AMD EPYC).", "HSE06 single point with band energies, 4 runs (4 atoms, bands at 5 k-points): from 10 s (30 k-points) to 14 s (432 k-points) on 16 vCPUs (AMD EPYC), summing to 47 s.", "icet and the learned potential PET-MAD, search for a special quasirandom structure, and its relaxation to start DFT from (120 atoms): 54 s on 4 vCPUs (AMD EPYC).", "r²SCAN+SOC single point with band energies, 2 runs (4 atoms, 30 k-points, bands at 5 k-points): 6 to 7 s each on 4 vCPUs (AMD EPYC).", "HSE06 single point with unfolded bands (120 atoms, 1 k-point, bands at 3 k-points): 59 min on 16 vCPUs (AMD EPYC).", "Together these used 17 vCPU-hours.", "Its runs, timed or not, include those on its pure end members."]}}